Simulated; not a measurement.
{"step": "Ni(Me-amd)2* → Ni(CH3NC(CH3)NCH2)(Me-amd)* + H*", "covered_by": "H*, 4 in the cell, or 2.6 a nm²", "abbreviations": {"Me-amd": "N,N'-dimethylacetamidinate, C4H9N2"}, "face": "NiSi(111)", "about": "Part of a network of reactions for the thermal atomic layer deposition of NiSi on itself. The slab was cut from the crystal at rev-vdW-DF2's lattice (a = 5.156, b = 3.364, c = 5.600 Å), and is 8.2 Å thick, with its lowest 57% of atoms held and Ni and Si outermost. In rev-vdW-DF2 it had the lowest surface energy, by only 1 to 3%, of 39 endings of 9 low-index faces that aren't polar, each in its smallest cell, at chemical potentials midway between those of the film's equilibria with its two neighbouring solids. In rev-vdW-DF2's tests of this slab with Cl, CO and an adatom, a finer k-mesh than the energies' moved an energy of adsorption by up to 0.01 eV (0.8%), a wider cell (where the site was the same) by 0.009 eV (0.7%), and more held layers by 0.03 eV (2.3%), where the percentages are of those energies' mean size.", "method": "Plane-wave PAW DFT in our DFT code. rev-vdW-DF2 made the structures and vibrations, from starts that learned potentials proposed, and r²SCAN+rVV10, optB88-vdW and RPBE are single points on those structures. optB88-vdW is close kin to rev-vdW-DF2, so their agreement shows little. RPBE has no dispersion, so it binds large fragments too weakly, to the slab and to each other. A star marks what is adsorbed. Energies are electronic, with no zero-point energy unless they say so. PET-MAD ran with D3 dispersion. The slab is Ni56Si64, with its lowest 68 atoms held, in a cell of 1.54 nm² by 25 Å, with a dipole correction. Its k-mesh is 2×2 shifted for structures and 3×3 shifted for energies, which are extrapolated from a Gaussian smearing of 0.2 eV. Each energy had a search for lower electronic states. rev-vdW-DF2's also tested for a magnet, and the other methods have spin only where it found one. In a bond or a structure the slab's atoms are marked (s) and the layer's (l), and z is from the slab's highest atom under the layer alone. Atoms count as bonded within 1.22 times the sum of their covalent radii plus 0.1 Å, and hollows of different stacking aren't told apart. Wavenumbers are with the slab held still, so by the reduced mass the stretch of a bond to one of its atoms is too low, by up to about half where that atom is much the lighter. The layer is held still too, so the stretch of a heavy atom's bond to one of its light atoms can be several times too low. The layer's copies are spectators, and whatever the equation names is added to them. Every structure has that same count, which stay whole on the slab but are arranged anew, and its energy is taken against the layer alone, as its own search arranged it, which needn't be the lowest way. What is added can squeeze the spectators into the rest of a small cell, which can cost more than on a wide face at this coverage. Only a metal atom that is added, bare or in a complex, may bond to spectators, and not if one of its ligands is their like. Any other bond to one counts as another species, and so as another step. Whether such a layer would form, or last at a process's temperature, isn't tested here. Each reactant and product is at its lowest found, in a cell of its own with the whole layer. But Ni(Me-amd)2* was sought by landing the free molecule, so a lower form may lie behind a barrier. A path may pass through such a form, and the values still count from the given one.", "the_layer_alone_in_rev-vdW-DF2": {"copies_by_their_bonds": {"H to 1 Si": 4}}, "search": "The learned potential PET-MAD began 18 scans and 40 guesses with the bonds half made, tried tops in 64 further arrangements of the spectators, and refined the lowest. DFT tried 3 of its lowest paths, and a lower one may exist. Moves between sites, of the spectators too, are taken to be faster than the step.", "known_errors": ["Against 15 barriers of small molecules on Ru, Rh, Ir and NiAl, derived from measurements (three are those of functionals that match molecular beams, one of them RPBE), the mean absolute error was 0.41 eV (46% of the mean size) in rev-vdW-DF2, 0.50 (55%) in r²SCAN+rVV10, 0.35 (39%) in optB88-vdW and 0.16 (18%) in RPBE. On average rev-vdW-DF2 put the 7 from the gas 0.56 eV (77%) too low, the 5 splittings on the surface 0.29 eV (31%) too low and the 3 recombinations 0.28 eV (22%) too high. In rev-vdW-DF2, 29 differences between them of over 0.2 eV (0.87 on average) were 58% off, and 86% had the right sign. So rev-vdW-DF2 missed our pass mark (0.2 eV and 25%, with differences under 50% off and 85% right in sign). RPBE met it. Trends between faces are barely tested. No measured case had a halogen, a precursor or a large ligand, or was on Mo or a silicide.", "In all 26 whole reactions that were checked against tabulated enthalpies (of metal halides, carbonyls and RuO₄), all four methods put the way from the gaseous precursor to the film too far uphill, by a mean 1.6 to 1.9 eV a molecule (47% to 57% of the mean size). Their spread doesn't show this error, and how it's shared among the steps is unknown.", "That check is of clean faces. Among spectators only two values were checked, water's binding among O on Ru and CO's barrier to burning among O on Rh (with 0.44 of a layer, against the measured 0.5), and the mean absolute error was 0.18 eV (20% of the mean size) in rev-vdW-DF2, 0.33 (37%) in r²SCAN+rVV10, 0.18 (21%) in optB88-vdW and 0.27 (30%) in RPBE. These are too few for a pass.", "A lower arrangement may exist. A fragment that is no step's reactant has seldom had such a start.", "Of 161 random states and tops on covered faces, a search twice as long from another seed found one lower by over 0.1 eV for 29 (18%), by 1.12 eV at most, and only a higher one for 25. It found one for 1 of the 2 that had none.", "In 14 random cases with no spin in the narrower cells, VASP's r²SCAN+rVV10 gave the saddles' heights over their two ends within 0.008 eV of this program's on average (1.0% of their mean size), and 0.04 eV at worst."], "outcome": "The top is a saddle that was converged on DFT's forces, with a negative curvature along its mode. DFT relaxations from its two sides gave the structures before and after it. Those could stop at 0.05 eV/Å, so either may be a shelf and no true minimum.", "top_above_the_reactants_eV": {"covered": {"rev-vdW-DF2": 1.03, "r²SCAN+rVV10": 0.98, "optB88-vdW": 1.16, "RPBE": 1.12, "range": "0.18 eV, 17% of their mean size (0.18 eV without RPBE)"}, "clean": {"rev-vdW-DF2": 1.41, "r²SCAN+rVV10": 1.48, "optB88-vdW": 1.42, "RPBE": 1.4}}, "top_above_the_free_molecule_eV": {"covered": {"rev-vdW-DF2": -3.48, "r²SCAN+rVV10": -3.97, "optB88-vdW": -3.45, "RPBE": -0.79, "range": "3.18 eV, 109% of their mean size (0.52 eV without RPBE)", "signs": "agree"}, "clean": {"rev-vdW-DF2": -3.47, "r²SCAN+rVV10": -3.86, "optB88-vdW": -3.54, "RPBE": -0.96}}, "rise_of_the_top_from_the_clean_face_eV": {"rev-vdW-DF2": -0.01, "r²SCAN+rVV10": -0.11, "optB88-vdW": 0.09, "RPBE": 0.17, "range": "0.28 eV, of values near zero (0.20 eV without RPBE)", "signs": "differ"}, "entrance": "PET-MAD pressed the molecule through the layer onto the slab and lifted it off in several ways, and DFT relaxed only the highest point of the lowest one or two, with the height of its centre held and springs that keep its bonds from stretching far, which can raise it. A point whose layer then moved by over 0.8 Å is passed over, so the easiest way in may be lower. It lay 3.2 Å from the slab, and at -0.71 eV against the free molecule in rev-vdW-DF2. So no clear barrier over the gas was seen, but the potential may hide one further in.", "rates": {"about": "By transition-state theory, at kT/h over the highest in free energy of the top and the two sides, with no tunnelling, diffusion or count of equivalent paths. Where two fragments meet, a constant is per site, and is to be multiplied by both coverages. The adsorbate's atoms vibrate harmonically on a rigid slab, with imaginary modes and those under 50 cm⁻¹ raised to that, which understates the entropy of what is loosely bound. They leave out the layer's own vibrations and the entropy of its arrangements. The products apart have no energy here, so no rise to them is counted.", "°C": [200, 300, 400], "forward": {"rev-vdW-DF2_zero_point_change_to_the_top_eV": -0.16, "rev-vdW-DF2_prefactor_over_the_top_at_300_°C_per_s": "5.9e+12", "log10_rate_constant_per_s": {"rev-vdW-DF2": [3.4, 5.1, 6.3], "r²SCAN+rVV10": [3.9, 5.5, 6.6], "optB88-vdW": [2.1, 4.0, 5.3], "RPBE": [2.5, 4.3, 5.6], "range": [1.8, 1.5, 1.3], "range_without_RPBE": [1.8, 1.5, 1.3]}}, "from_the_gas": {"about": "Of an ideal gas that is trapped at every collision, and then either leaves or takes this step, on 15 sites a nm². It assumes a free way to where the path begins, which may be a ready hole in the layer, so the real chance may be orders of magnitude lower.", "collisions_per_site_and_s_at_10_Pa": [5300.0, 4800.0, 4500.0], "log10_chance_per_collision_if_the_way_in_is_free": {"rev-vdW-DF2": [0.0, 0.0, 0.0], "r²SCAN+rVV10": [0.0, 0.0, 0.0], "optB88-vdW": [0.0, 0.0, 0.0], "RPBE": [-0.9, -2.3, -3.3], "range": [0.9, 2.3, 3.3], "range_without_RPBE": [0.0, 0.0, 0.0]}}}, "in_rev-vdW-DF2": {"apart": {"Ni(Me-amd)2*": "Ni to 1 Ni and 3 Si; N to 1 Si (×2)", "H*": "H to 1 Si"}, "along_the_path": {"before": {"eV_against_the_top_on_the_structures_mesh": -0.98, "parting_C13–H15_Å": 1.1, "bonded": "Ni to 1 Ni and 3 Si; N to 1 Si (×2)"}, "top": {"eV_against_the_top_on_the_structures_mesh": 0.0, "parting_C13–H15_Å": 1.66, "bonded": "Ni to 1 Ni and 3 Si; N to 1 Si (×2); C to 1 Ni; H to 1 Ni"}, "after": {"eV_against_the_top_on_the_structures_mesh": -0.43, "parting_C13–H15_Å": 2.45, "bonded": "Ni to 1 Ni and 3 Si; N to 1 Si (×2); C to 1 Ni; H to 2 Ni and 1 Si"}}, "at_the_top": {"bonds_to_the_slab_Å": {"Ni1–Si(s)": [2.19, 2.26, 2.42], "Ni1–Ni(s)": [2.75], "N12–Si(s)": [1.82], "C13–Ni(s)": [2.1], "H15–Ni(s)": [1.48], "N27–Si(s)": [1.81]}, "own_bonds_Å": {"Ni1–N6": 1.96, "C2–N6": 1.46, "N6–C7": 1.31, "C7–C8": 1.5, "C7–N12": 1.36, "N12–C13": 1.44, "Ni1–N21": 1.97, "C17–N21": 1.46, "N21–C22": 1.31, "C22–C23": 1.51, "C22–N27": 1.38, "N27–C28": 1.48}, "bader_charge_e": -1.55, "bader_charges_e": {"Ni1": 0.01, "C2": 0.34, "N6": -1.11, "C7": 1.03, "C8": 0.02, "N12": -1.42, "C13": 0.2, "C17": 0.32, "N21": -1.12, "C22": 1.01, "C23": 0.01, "N27": -1.41, "C28": 0.31}, "work_function_eV": {"the_layer_alone": 4.91, "with_it": 3.37}, "wavenumbers_cm-1": "760i 61 66 80 87 95 109 118 124 150 161 174 178 187 194 205 218 226 242 266 280 288 309 334 337 369 384 400 474 498 507 546 553 558 652 668 818 824 866 971 985 996 1001 1022 1034 1066 1075 1089 1105 1105 1117 1127 1145 1163 1189 1306 1348 1348 1358 1377 1388 1405 1412 1420 1424 1425 1429 1435 1436 1437 1445 1451 1454 1539 1551 1992 2883 2884 2898 2907 2923 2940 2950 2955 2955 2973 3000 3002 3005 3019 3043 3057 3059", "to_the_nearest_spectators_Å": ["H15–H(l) 2.24", "H19–H(l) 2.63", "C7–H(l) 2.72"], "structure_Å": "Ni1 0.00 0.00 0.93; C2 1.31 -1.03 3.39; H3 0.90 -0.71 4.36; H4 2.33 -1.41 3.55; H5 0.70 -1.86 3.01; N6 1.28 0.05 2.41; C7 2.10 1.06 2.53; C8 2.93 1.27 3.77; H9 3.58 0.39 3.93; H10 2.29 1.37 4.66; H11 3.57 2.15 3.68; N12 2.20 1.93 1.49; C13 2.71 3.28 1.62; H14 2.37 3.76 2.55; H15 1.51 4.27 1.04; H16 3.82 3.33 1.62; C17 -2.08 0.64 2.83; H18 -3.08 0.89 2.42; H19 -1.44 1.52 2.68; H20 -2.17 0.45 3.91; N21 -1.49 -0.50 2.13; C22 -1.94 -1.70 2.39; C23 -3.05 -1.90 3.40; H24 -2.69 -1.79 4.43; H25 -3.50 -2.90 3.29; H26 -3.84 -1.15 3.24; N27 -1.41 -2.82 1.78; C28 -1.38 -4.04 2.60; H29 -1.15 -3.79 3.65; H30 -0.58 -4.69 2.22; H31 -2.32 -4.62 2.55; Ni(s) -0.57 -1.31 -1.42; Si(s) -1.45 0.79 -0.62; Si(s) 1.51 1.55 -0.14; Si(s) 1.43 -0.99 -0.40; Ni(s) 2.21 4.08 -0.26; Si(s) -1.14 -3.05 0.00; H(l) -0.18 5.73 1.17; H(l) -2.69 3.46 1.43; H(l) 4.51 0.34 1.49"}}, "run_times": ["a search for a fragment's layers with the learned potential PET-MAD (157 atoms): 5,716 s on 16 vCPUs (Intel Xeon).", "anneals by molecular dynamics, and relaxations with a learned potential, and not DFT (124 atoms): 100 s on one shared H100.", "relaxations with a learned potential, and not DFT (124 atoms): 1 s on one shared H100.", "rev-vdW-DF2 relaxation of a slab in our DFT code, 4 runs (124 atoms): 77 to 171 s each on 16 vCPUs (AMD EPYC, Intel Xeon).", "rev-vdW-DF2 single point on a slab in our DFT code, with a search for lower electronic states, 4 runs (124 to 155 atoms): 44 to 907 s each on 16 vCPUs (AMD EPYC, Intel Xeon).", "a search for a fragment's poses with the learned potential PET-MAD (151 atoms): 2,340 s on 16 vCPUs (Intel Xeon).", "a search for a step's saddles with the learned potential PET-MAD, 2 runs (151 to 155 atoms): 1,866 to 2,033 s each on 16 vCPUs (AMD EPYC, Intel Xeon).", "a search for a fragment's poses among spectators with the learned potential PET-MAD (155 atoms): 2,159 s on 16 vCPUs (Intel Xeon).", "rev-vdW-DF2 search for a saddle and its ends in our DFT code, with the learned potential PET-MAD choosing the steps (155 atoms): 1,375 s on 16 vCPUs (AMD EPYC).", "r²SCAN+rVV10 single point on a slab in our DFT code, with a search for lower electronic states, 2 runs (124 to 155 atoms): 222 to 678 s each on 16 vCPUs (AMD EPYC, Intel Xeon).", "optB88-vdW single point on a slab in our DFT code, with a search for lower electronic states, 2 runs (124 to 155 atoms): 89 to 102 s each on 16 vCPUs (AMD EPYC, Intel Xeon).", "RPBE single point on a slab in our DFT code, with a search for lower electronic states, 2 runs (124 to 155 atoms): 52 to 61 s each on 16 vCPUs (AMD EPYC).", "rev-vdW-DF2 force constants of an adsorbate by finite differences in our DFT code, 6 runs (155 atoms): 822 to 1,994 s each on 16 vCPUs (AMD EPYC, Intel Xeon)."]}